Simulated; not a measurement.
{"formula": "Tl4ZrS4", "space_group": "P-1", "property": "relaxed structure and formation energy", "method": {"name": "r²SCAN+rVV10", "program": "our DFT code", "known_error": "On compounds with a large volume per atom in our tests, it missed measured formation enthalpies by 0.06 eV per atom and volumes by 1.7% on average. Its competing phases and elements may have used any of our builds. Put on one zero, their energies agreed within 0.13 meV per atom in nine of ten, but about one magnetic run in fifty ended in another state."}, "notes": ["A learned potential took the relaxation's first steps, and DFT finished it. No distortion of lower symmetry was looked for, except any that an order of spins or orbitals brings, so the crystal may be unstable against one.", "The values with spin–orbit coupling rest on a further run, with no atom moved. All the others leave it out. In our tests on six compounds, our DFT code and VASP differed by 0.01 eV per atom on average in the coupling's effect on the formation energy.", "The hull is built from a list of measured and predicted phases of these elements, in the same method. Most of those were relaxed by a learned potential and then loosely by DFT, which in a few left the potential's cell as it was.", "In our tests the cohesive energies of 22 transition metals missed by 0.4 eV per atom on average, and a compound carries its elements' errors in proportion.", "Without spin–orbit coupling, which lowers free atoms of Tl, Pb, Bi and Po, the cohesive energy is too high.", "A label such as Tl1 counts that element's sites, in the structure's order.", "The formation energy is relative to hcp Tl, ω-Zr (lower in r²SCAN+rVV10 than its usual form) and orthorhombic S₈.", "Our list of phases has no other structure of this formula, so none was compared.", "The gap in r²SCAN+rVV10 is typically 20 to 30% too narrow, by our tests.", "With spin–orbit coupling a gap in r²SCAN+rVV10 is usually too narrow, so it needn't be nearer the real one than the gap without."], "caution": "Some of these results are doubtful; see the notes after them.", "structure": {"cell": {"a": 9.045, "b": 9.04, "c": 15.507, "alpha": 103.93, "beta": 105.12, "gamma": 90.19}, "sites": [["Tl", "2i", 0.051, 0.584, 0.801], ["Tl", "2i", 0.2209, 0.2236, 0.4005], ["Tl", "2i", 0.2238, 0.5882, 0.5978], ["Tl", "2i", 0.2274, 0.9497, 0.7962], ["Tl", "2i", 0.2288, 0.4006, 0.9935], ["Tl", "2i", 0.3808, 0.5945, 0.3926], ["Tl", "2i", 0.3924, 0.2048, 0.1941], ["Tl", "2i", 0.3946, 0.7798, 0.999], ["Tl", "2i", 0.4149, 0.9616, 0.5998], ["Tl", "2i", 0.4194, 0.4028, 0.8], ["Zr", "1a", 0, 0, 0], ["Zr", "2i", 0.0172, 0.1829, 0.5996], ["Zr", "2i", 0.1745, 0.8072, 0.1994], ["S", "2i", 0.0605, 0.5485, 0.4031], ["S", "2i", 0.0672, 0.8934, 0.5791], ["S", "2i", 0.071, 0.7304, 0.0201], ["S", "2i", 0.0891, 0.0821, 0.1792], ["S", "2i", 0.0979, 0.2375, 0.7778], ["S", "2i", 0.2386, 0.5347, 0.1958], ["S", "2i", 0.2538, 0.886, 0.3787], ["S", "2i", 0.275, 0.0718, 0.9977], ["S", "2i", 0.2903, 0.2522, 0.6041], ["S", "2i", 0.4438, 0.8788, 0.1962]], "relaxed_in": "r²SCAN+rVV10", "before_relaxation": {"source": "a measured one from the Crystallography Open Database", "space_group": "P-1", "cell": {"a": 9.037, "b": 9.037, "c": 15.495, "alpha": 103.87, "beta": 105.03, "gamma": 90.14}, "sites": [["Tl", "2i", 0.0506, 0.5821, 0.8008], ["Tl", "2i", 0.2206, 0.223, 0.4006], ["Tl", "2i", 0.2237, 0.5879, 0.5983], ["Tl", "2i", 0.2267, 0.9487, 0.7958], ["Tl", "2i", 0.2288, 0.4, 0.9932], ["Tl", "2i", 0.3799, 0.5945, 0.3923], ["Tl", "2i", 0.3921, 0.204, 0.1936], ["Tl", "2i", 0.3931, 0.7794, 0.9987], ["Tl", "2i", 0.4144, 0.9617, 0.5996], ["Tl", "2i", 0.42, 0.4025, 0.8002], ["Zr", "1a", 0, 0, 0], ["Zr", "2i", 0.0174, 0.1827, 0.5997], ["Zr", "2i", 0.1745, 0.8075, 0.1993], ["S", "2i", 0.06, 0.5497, 0.4033], ["S", "2i", 0.0679, 0.8937, 0.5789], ["S", "2i", 0.0704, 0.7308, 0.0201], ["S", "2i", 0.0889, 0.0818, 0.1792], ["S", "2i", 0.0978, 0.2365, 0.7777], ["S", "2i", 0.2386, 0.5352, 0.1955], ["S", "2i", 0.2525, 0.8861, 0.3783], ["S", "2i", 0.2743, 0.0708, 0.9975], ["S", "2i", 0.2902, 0.2516, 0.6042], ["S", "2i", 0.4431, 0.8784, 0.1962]]}}, "values": {"formation_energy_eV_per_atom": -0.948, "energy_above_hull_meV_per_atom": 0, "cohesive_energy_eV_per_atom": 4.03, "band_gap_eV": 1.77, "gap_is_direct": false, "least_direct_gap_eV": 1.84, "density_g_per_cm3": 7.27, "volume_Å3_per_atom": 26.33, "magnetic_order": "none", "formation_energy_with_spin_orbit_eV_per_atom": -0.892, "band_gap_with_spin_orbit_eV": 1.66, "least_direct_gap_with_spin_orbit_eV": 1.73, "dimensions_of_bonding": 3, "is_polar": false, "nearest_neighbours_Å": {"Zr–S": 2.52, "Tl–S": 2.84}, "neighbours": {"Tl1 and Tl4": "5 S at 2.85 to 3.31 Å and 5 Tl at 3.69 to 3.91 Å", "Tl2": "5 S at 2.93 to 3.28 Å and 2 Tl at 3.69 and 3.70 Å", "Tl3 and Tl10": "4 S at 2.84 to 3.16 Å [TlS₄, all to one side, with angles of 72 to 165°]", "Tl5": "5 S at 2.89 to 3.29 Å and 6 Tl at 3.71 to 3.93 Å", "Tl6 and Tl7": "4 S at 2.89 to 3.29 Å and 1 Tl at 3.69 to 3.70 Å [TlS₄, all to one side, with angles of 77 to 164°]", "Tl8": "4 S at 2.86 to 3.26 Å and 5 Tl at 3.71 to 3.88 Å", "Tl9": "5 S at 2.85 to 3.26 Å and 4 Tl at 3.70 to 3.88 Å", "Zr1, Zr2 and Zr3": "6 S at 2.52 to 2.67 Å [ZrS₆ octahedron, angles 82 to 96°]", "S1, S6, S8, S9 and S10": "1 Zr at 2.52 to 2.58 Å and 5 Tl at 2.84 to 3.31 Å", "S2, S3, S4, S5 and S7": "2 Zr at 2.59 to 2.67 Å and 4 Tl at 2.89 to 3.29 Å"}, "shortest_distances_of_other_pairs_Å": {"Zr–Zr": 3.89}, "lowest_mixture_of_other_formulas": [{"formula": "Tl2ZrS3", "space_group": "P2_1/m", "share_of_atoms": 0.667, "formation_energy_eV_per_atom": -1.178, "structure_is_from": "the Materials Project"}, {"formula": "Tl2S", "space_group": "P3", "share_of_atoms": 0.333, "formation_energy_eV_per_atom": -0.418, "structure_is_from": "the Materials Project"}], "energy_above_that_mixture_meV_per_atom": -23}, "measured": ["Measured at an unlisted temperature: a = 9.037 Å, b = 9.037 Å, c = 15.495 Å, α = 103.87°, β = 105.03° and γ = 90.14° (Sankar et al., Inorganic Chemistry, 2010; COD 4324131). The relaxed volume is 0.1% larger. In the measured cell, the relaxed fractional coordinates put every atom within 0.02 Å of its measured place.", "Measured: volume 26.31 Å³/atom (296 K, diffraction)."], "notes_on_the_results": {"notes": ["Through its 4 to 5 S, each Tl shares edges with 3 to 5 Tl and 2 to 3 Zr, and corners with 7 to 9 Tl (Tl–S–Tl 71 to 168°) and 1 to 2 Zr. Through its 6 S, each Zr shares edges with 10 Tl and 2 Zr, and corners with 6 Tl.", "The relaxed crystal is itself among the listed phases, one from the Materials Project, and the Materials Project or the COD lists a sample in its space group.", "No moments survive from a start with parallel spins.", "The band gap is indirect, from the zone-boundary point k = (0.5, −0.5, 0) to the zone-boundary point k = (0.5, 0, 0). The least direct gap lies at the zone-boundary point k = (0.5, 0, 0). Here k is in the reciprocal axes of the conventional cell.", "Its band edges weren't searched for again with spin–orbit coupling, so its gap with that may be too wide."]}, "run_times": {"relaxation_and_ground_state": ["The learned potential PET-MAD, first guess at the structure, which DFT may not use (45 atoms): 15 s on 4 vCPUs (Intel Xeon).", "Our DFT code, r²SCAN+rVV10 single point (45 atoms, 12 k-points, spin-polarised): 59 s on 4 vCPUs (AMD EPYC 9R45).", "Our DFT code, r²SCAN+rVV10 single point, 2 runs (45 atoms): 15 s (9 k-points) and 37 s (40 k-points) on 16 vCPUs (AMD EPYC).", "Our DFT code, r²SCAN+rVV10 relaxation (45 atoms, 12 k-points, 6 steps): 5 s on one H100 GPU.", "Our DFT code, r²SCAN+rVV10 single point with band energies, 3 runs (45 atoms, 12 k-points): from 25 s (bands at 30 k-points) to 41 s (bands at 54 k-points) on 16 vCPUs, summing to 98 s.", "Our DFT code, r²SCAN+rVV10+SOC single point with band energies (45 atoms, 9 k-points, bands at 12 k-points): 4 s on one H100 GPU.", "Together these used 45 vCPU-minutes and 9 s of an H100."]}}